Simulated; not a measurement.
{"formula": "TiAs2", "space_group": "C2/m", "property": "relaxed structure and formation energy", "method": {"name": "r²SCAN", "program": "dft", "known_error": "On compounds other than oxides and halides in our tests, it missed measured formation enthalpies by 0.06 eV per atom and volumes by 1.6% on average. Its competing phases and elements may have used any of our builds. Put on one zero, their energies agreed within 0.13 meV per atom in nine of ten, but about one magnetic run in fifty ended in another state."}, "notes": ["DFT took every step of the relaxation. No distortion of lower symmetry was looked for, except any that an order of spins or orbitals brings, so the crystal may be unstable against one.", "The hull is built from a list of measured and predicted phases of these elements, in the same method. Most of those were relaxed by a learned potential and then loosely by DFT, which in a few left the potential's cell as it was.", "In our tests the cohesive energies of 22 transition metals missed by 0.4 eV per atom on average, and a compound carries its elements' errors in proportion.", "The states at the Fermi level are averaged over about 0.1 eV.", "A label such as As1 counts that element's sites, in the structure's order.", "The formation energy is relative to ω-Ti (lower in r²SCAN than its usual form) and black As (not its usual form)."], "caution": "Some of these results are doubtful; see the notes after them.", "values": {"formation_energy_eV_per_atom": -0.651, "energy_above_hull_meV_per_atom": 56, "cohesive_energy_eV_per_atom": 4.13, "band_gap_eV": 0.0, "states_at_fermi_level_per_eV_per_atom": 0.33, "unenhanced_sommerfeld_coefficient_mJ_per_K2_per_mol_of_atoms": 0.79, "density_g_per_cm3": 6.26, "volume_Å3_per_atom": 17.47, "magnetic_order": "none", "dimensions_of_bonding": 3, "is_polar": false, "nearest_neighbours_Å": {"As–As": 2.57, "Ti–As": 2.6}, "neighbours": {"Ti": "8 As at 2.60 to 2.74 Å and 1 Ti at 3.15 Å", "As1": "3 As (1 at 2.59 and 2 at 2.72 Å) and 3 Ti (1 at 2.65 and 2 at 2.69 Å)", "As2": "1 As at 2.57 Å and 5 Ti (1 at 2.60, 2 at 2.63 and 2 at 2.74 Å)"}, "lowest_mixture_of_other_formulas": [{"formula": "TiAs", "space_group": "P6_3/mmc", "share_of_atoms": 0.667, "formation_energy_eV_per_atom": -1.06, "structure_is_from": "the Materials Project"}, {"formula": "As", "share_of_atoms": 0.333}], "energy_above_that_mixture_meV_per_atom": 56}, "structure": {"cell": {"a": 9.085, "b": 3.515, "c": 7.129, "beta": 112.94}, "sites": [["Ti", "4i", 0.1712, 0, 0.1773], ["As", "4i", 0.1514, 0, 0.539], ["As", "4i", 0.4458, 0, 0.1416]], "relaxed_in": "r²SCAN", "before_relaxation": {"source": "a calculated one from the Alexandria database", "space_group": "C2/m", "cell": {"a": 9.184, "b": 3.512, "c": 7.115, "beta": 113.09}, "sites": [["Ti", "4i", 0.1728, 0, 0.175], ["As", "4i", 0.1507, 0, 0.5397], ["As", "4i", 0.4476, 0, 0.1459]]}}, "notes_on_the_results": {"notes": ["Through its 8 As, Ti shares faces with 3 Ti, edges with 6 Ti, and corners with 4 Ti.", "Started from a learned potential's guess instead, DFT relaxes the crystal into another form, which isn't clearly lower.", "Another structure of this formula, one from the Materials Project in space group Pnnm, lies 44 meV per atom below the crystal. That structure has a formation energy of −0.695 eV per atom and 17.2 Å³ per atom, and is listed with 24 atoms in its primitive cell. On its own mesh of k-points, that structure's gap is zero in r²SCAN. The Materials Project or the COD lists a sample in that space group.", "No lower state came from starting with parallel spins."]}, "run_times": {"relaxation_and_ground_state": ["The learned potential PET-MAD, first guess at the structure, which DFT may not use (6 atoms): 10 s on 4 vCPUs (AMD EPYC).", "r²SCAN single point, 13 runs (6 atoms): from 9 s (400 k-points, light settings) to 35 s (810 k-points) on 4 vCPUs (Intel Xeon), summing to 4.1 min.", "r²SCAN single point, 4 runs (12 atoms, 200 k-points, spin-polarised, light settings): 7 to 20 s each on 16 vCPUs (Intel Xeon), summing to 53 s.", "r²SCAN relaxation, 3 runs (6 atoms): from 15 s (432 k-points, 6 steps) to 30 s (384 k-points, spin-polarised, 8 steps) on 16 vCPUs (Intel Xeon), summing to 69 s.", "r²SCAN relaxation (6 atoms, 144 k-points, 5 steps): 17 s on 4 vCPUs (Intel Xeon).", "r²SCAN single point with band energies (6 atoms, 480 k-points, bands at 516 k-points): 15 s on 16 vCPUs (Intel Xeon).", "Together these used 55 vCPU-minutes."]}}